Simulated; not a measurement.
{"formula": "Ni3Sn2", "space_group": "Pnma", "property": "orbital make-up of the electronic states", "method": {"name": "r²SCAN, with Löwdin's projections of the states", "program": "our DFT code", "known_error": "In our tests on 61 crystals, our DFT code and VASP agreed within 0.05 eV on a centre and 1 point on a share nine times in ten, but another choice of orbitals often changes a share by 10 to 60% of itself, and typically moves a centre by 0.1 eV, or by 0.3 for an early metal's d and 0.7 for a metal's p."}, "notes": ["Our DFT code projects the states on free atoms' orbitals, made orthogonal by Löwdin's method, and our own script averages over energy, so counts and shares are approximate.", "A shell's centre is the mean energy of the middle 80% of its filled states, over all its element's atoms, and its marks are the means around their 10% and 90% points. Its count includes its share of the bonds, so a formally empty shell has one too.", "Energies are from the Fermi level, and states are counted down to −12 eV, or −17 for Sn 5s and Sn 5p. A shell may have gaps between its marks, so its centre is a mean and needn't be a level. Weight in a distant band can pull a mark far out, and the centre too.", "Densities of states are of both spins, and are converged to about 5%, except beside narrow peaks and in dips. Those at the Fermi level are averaged over about 0.1 eV, so beside a steep edge they take in its tail.", "The rest of the states lies in shells that aren't named, such as most elements' outer s, or in no orbital, as between the atoms. Most metals' empty p shells aren't projected on, so their neighbours' counts and shares take in part of that weight.", "These states are calculated without spin–orbit coupling, which would split Sn 5p."], "caution": "The crystal's structure or ground state is in some doubt; see the notes after the results.", "structure": {"cell": {"a": 7.095, "b": 5.16, "c": 8.114}, "sites": [["Ni", "4c", 0.0923, 0.25, 0.1277], ["Ni", "8d", 0.2356, 0.5041, 0.876], ["Sn", "4c", 0.4039, 0.25, 0.6406], ["Sn", "4c", 0.4395, 0.25, 0.0962]], "relaxed_in": "r²SCAN", "starting_structure": "a calculated one from the Materials Project"}, "values": {"filled_shells": {"Ni 3d": {"electrons_per_atom": 8.9, "centre_eV": -1.95, "lower_mark_eV": -3.6, "upper_mark_eV": -0.8}, "Sn 5s": {"electrons_per_atom": 1.5, "centre_eV": -8.08, "lower_mark_eV": -10.5, "upper_mark_eV": -3.6}, "Sn 5p": {"electrons_per_atom": 2.9, "centre_eV": -3.91, "lower_mark_eV": -7.6, "upper_mark_eV": -1.2}}, "states_at_the_fermi_level_per_eV_per_atom": 0.58, "mean_states_per_eV_per_atom_in_ranges_from_the_fermi_level": {"−1.5 to 0 eV": 1.51, "−0.3 to 0 eV": 0.61, "0 to 0.3 eV": 0.49, "0 to 1.5 eV": 0.35}, "shares_at_the_fermi_level_percent": {"Ni 3d": 69, "Sn 5p": 23, "Sn 5s": 3, "the rest": 5}, "states_at_the_fermi_level_per_eV_per_atom_of_its_element": {"Ni 3d": 0.67, "Sn 5s": 0.048, "Sn 5p": 0.34}}, "ground_state": {"method": "r²SCAN", "program": "our DFT code", "energy_above_hull_meV_per_atom": 0, "magnetic_order": "none"}, "notes_on_the_results": {"notes": ["Within 1.5 eV of the Fermi level the density of states, per eV and atom and averaged over about 0.1 eV, is highest (3.50) at −1.15 eV. It stays above half of that from −1.58 to −0.93 eV. Within 1.5 eV of the Fermi level it is lowest (0.27) at +0.75 eV.", "The remaining notes are on the crystal's structure and ground state.", "Learned potentials relaxed some other structures of this formula and put them higher, and DFT didn't calculate them, so one may still be lower."]}, "run_times": {"this_property": ["Our DFT code, r²SCAN single point with density of states (20 atoms, 175 k-points, 1,040-point k-mesh for the density of states): 44 s on 16 vCPUs (AMD EPYC)."]}}